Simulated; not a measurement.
{"formula": "ScAg4Sn", "space_group": "P6/mmm", "property": "Mössbauer parameters", "of": {"nucleus": "119Sn"}, "method": {"name": "r²SCAN", "program": "dft", "known_error": "In our tests its isomer shifts missed 27 measured ones by 0.12 mm/s on average, and its splittings were typically a quarter off, and too large for tin(II)."}, "notes": ["The parameters are for atoms at rest. Velocities are for the γ ray of 23.87 keV. The splitting has the sign of eQVzz, for the excited level's tabulated quadrupole moment Q of −132 mb (Stone, IAEA, INDC(NDS)-0833, 2021).", "The isomer shift is against CaSnO₃ or SnO₂, from the density at the nucleus by a straight line that is fitted to the measured shifts of 27 sites. How well it ranks similar crystals hasn't been tested.", "Spin–orbit coupling is left out, which can move the gradients at and beside Sn. In our tests it moved some heavy elements' by next to nothing, and Bi's in Bi₂Se₃ by over half."], "structure": {"cell": {"a": 4.792, "c": 5.844}, "sites": [["Sc", "1a", 0, 0, 0], ["Ag", "4h", "1/3", "2/3", 0.2429], ["Sn", "1b", 0, 0, 0.5]], "relaxed_in": "r²SCAN", "starting_structure": "a calculated one from the Alexandria database"}, "values": {"sites": {"Sn": {"isomer_shift_mm_per_s": 2.02, "quadrupole_splitting_mm_per_s": 2.49, "Vzz_1e21_V_per_m2": -30.1, "asymmetry": 0, "Vzz_axis": "along c (towards a neighbouring Sc)"}}}, "ground_state": {"method": "r²SCAN", "program": "dft", "energy_above_hull_meV_per_atom": 105, "magnetic_order": "none"}, "notes_on_the_results": {"notes": ["By Löwdin's projections, Sn's valence shell holds 1.61 s and 3.42 p electrons, of which the p orbital along the axis of Vzz holds 1.30 electrons, and the two across it 1.06 each on average. These counts move charge from anions to cations, so they compare only between sites with like neighbours, and to about 0.03 electron. In our tests such counts followed large changes of a gradient, but not always those of about 10%. In a few test crystals an s electron was worth about +3.6 mm/s of shift, and a p electron −0.4."]}, "run_times": {"this_property": ["r²SCAN single point with electric field gradients, 2 runs (6 atoms): 18 s (1,859 k-points) and 31 s (4,046 k-points) on 4 vCPUs (AMD EPYC).", "r²SCAN single point (6 atoms, 1,089 k-points): 16 s on 4 vCPUs (AMD EPYC).", "Together these used 4.3 vCPU-minutes."]}}